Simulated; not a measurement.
{"formula": "Hf4ZrC5", "space_group": "I4/m", "property": "electric field gradients and quadrupole couplings", "method": {"name": "r²SCAN", "program": "dft", "known_error": "In our tests on 74 crystals, 83 quadrupole couplings of various elements lay typically 10% from the measured ones, and within 25% four times in five, though small ones can be far off."}, "notes": ["The gradients are for atoms at rest. Vzz is the tensor's principal value of largest size. A coupling is the size of eQVzz/h, for the isotope's tabulated quadrupole moment Q (Stone, IAEA, INDC(NDS)-0833, 2021). A site's number counts its element's sites in the structure's order.", "Spin–orbit coupling is left out, which can move the gradients at and beside Hf. In our tests it moved some heavy elements' by next to nothing, and Bi's in Bi₂Se₃ by over half."], "caution": "Some of these results are doubtful; see the notes after them.", "structure": {"cell": {"a": 7.36, "c": 4.654}, "sites": [["Hf", "8h", 0.1998, 0.3997, 0], ["Zr", "2a", 0, 0, 0], ["C", "2b", 0, 0, 0.5], ["C", "8h", 0.1007, 0.6982, 0]], "relaxed_in": "r²SCAN", "starting_structure": "a calculated one from the Alexandria database"}, "values": {"sites": {"Hf": {"Vzz_1e21_V_per_m2": -0.93, "asymmetry": 0.14, "Vzz_axis": "at right angles to c (towards a neighbouring C)", "isotope": "177Hf", "quadrupole_coupling_size_MHz": 75.5, "highest_NQR_line_MHz": 16.2}, "Zr": {"Vzz_1e21_V_per_m2": -0.74, "asymmetry": 0.0, "isotope": "91Zr", "quadrupole_coupling_size_MHz": 3.14, "highest_NQR_line_MHz": 0.942}, "C1": {"Vzz_1e21_V_per_m2": -0.05, "asymmetry": 0.0}, "C2": {"Vzz_1e21_V_per_m2": -0.02}}}, "ground_state": {"method": "r²SCAN", "program": "dft", "energy_above_hull_meV_per_atom": 3, "magnetic_order": "none"}, "notes_on_the_results": {"notes": ["Among the atoms of Hf, Vzz lies along 2 different directions.", "At Zr, C1 and C2, a coarser mesh of k-points may change the gradient by up to a quarter, or by 0.04 × 10²¹ V/m² where it is small.", "At C2 the asymmetry comes out as 0.13. Only Vzz is given as a value, and it shows only that the gradient is near zero, since in a metal so small a one may be mostly the k-mesh's noise."]}, "run_times": {"this_property": ["r²SCAN single point with electric field gradients, 2 runs (10 atoms): 8 s (1,440 k-points) and 16 s (3,072 k-points) on 16 vCPUs (AMD EPYC)."]}}